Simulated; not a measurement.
{"formula": "V2C", "space_group": "Pnma", "property": "surface energy and work function", "of": {"face": "(0 0 1)", "termination": "V, with half a plane of V at 0.10 Å and C at 1.17 Å beneath it as cut"}, "method": {"name": "r²SCAN on a slab", "program": "dft", "known_error": "In our r²SCAN tests, work functions were 0.2 eV too low on average and up to 0.7 (37 faces of 16 crystals), and five elements' mean surface energies within 21% of measurement; compounds' are untested."}, "notes": ["The surface stress is rough: in our test on one face of a metal, it went from 0.8 to 1.9 N/m with the mesh and the thickness.", "The cut isn't flat, but goes round some atoms.", "The cut breaks 55.9 V–V (2.67 to 2.91 Å) and 7.0 V–C (2.04 Å) bonds per nm², for the two new faces together.", "The slab is bare and stoichiometric. A learned potential (PET-OMat) chose its cut and starting positions, from which r²SCAN relaxed it. A reconstruction may have been missed, and no other thickness was tried."], "structure": {"cell": {"a": 10.042, "b": 2.852, "c": 4.513}, "sites": [["V", "4c", 0.0465, 0.25, 0.2481], ["V", "4c", 0.2013, 0.25, 0.7294], ["C", "4c", 0.3738, 0.25, 0.4892]], "relaxed_in": "r²SCAN", "starting_structure": "a calculated one from the Alexandria database", "slab": {"atoms": 36, "thickness_A": 13.5, "surface_cell": {"a": 2.85, "b": 10.04, "gamma": 90.0}}}, "values": {"surface_energy_J_per_m2": 3.53, "work_function_eV": 3.82, "tensile_surface_stress_averaged_over_directions_N_per_m": 1.2, "outer_atoms_move_out_from_slab_middle_A": {"V": -0.16}}, "ground_state": {"method": "r²SCAN", "program": "dft", "energy_above_hull_meV_per_atom": 0, "magnetic_order": "none"}, "run_times": {"this_property": ["The learned potential PET-OMat, first guess at the structure, which DFT may not use (12 atoms): 11 s on 4 vCPUs (AMD EPYC).", "The learned potential PET-OMat, screening and relaxations of candidate slabs, 4 runs (at most 112 atoms): from 48 s (1 face) to 2.4 min (14 faces) on 16 vCPUs, summing to 6.0 min.", "r²SCAN relaxation in a fixed cell, 4 runs (cell with vacuum): from 43 s to 2.5 min (both of those: 24 atoms, 104 k-points, 5 steps) on 16 vCPUs (Intel Xeon), summing to 5.5 min.", "r²SCAN single point, 7 runs: from 30 s (12 atoms, 1,596 k-points) to 74 s (36 atoms, 114 k-points, cell with vacuum) on 16 vCPUs (Intel Xeon), summing to 5.8 min.", "Together these used 4.6 vCPU-hours.", "These runs were for 4 cuts of its faces together."]}}